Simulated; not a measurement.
{"formula": "Y3Pd5", "space_group": "Cmcm", "property": "Bader charges", "method": {"name": "r²SCAN, with Bader's analysis of the density", "program": "our DFT code", "known_error": "In our tests on over 100 crystals, our DFT code's and VASP's mean charges of an element differed by 0.01 e in the median, and by about 0.3 e at most, in perchlorates, where our DFT code's match a calculation with all the electrons."}, "notes": ["Sites are numbered by element in the order of the structure's list, and are given only where an element's atoms differ by 0.05 e or more.", "A Bader charge is not an oxidation state: in a salt it's usually smaller, and in an alloy it also counts how the atoms share the space.", "Our own script averages the atoms' charges, and gives any maximum of the density on a bond between two like atoms of a non-metal or metalloid to those atoms.", "Electrons between the atoms, as in an electride, count as an atom's unless the density has a maximum there."], "structure": {"cell": {"a": 9.173, "b": 7.137, "c": 9.598}, "sites": [["Y", "4c", 0, 0.1212, 0.25], ["Y", "8e", 0.2975, 0, 0], ["Pd", "4c", 0, 0.5199, 0.25], ["Pd", "8f", 0, 0.1865, 0.548], ["Pd", "8g", 0.2221, 0.7806, 0.25]], "relaxed_in": "r²SCAN", "starting_structure": "a calculated one from the Open Quantum Materials Database"}, "values": {"mean_charges_e": {"Y": 1.73, "Pd": -1.04}, "charges_of_unlike_sites_e": {"Pd1": -0.84, "Pd2": -1.12, "Pd3": -1.05}, "mean_basin_volumes_Å3": {"Y": 14.8, "Pd": 22.5}}, "ground_state": {"method": "r²SCAN", "program": "our DFT code", "energy_above_hull_meV_per_atom": 0, "magnetic_order": "none"}, "run_times": {"this_property": ["Our DFT code, r²SCAN single point with Bader charges (16 atoms, 294 k-points): 19 s on 16 vCPUs (AMD EPYC)."]}}